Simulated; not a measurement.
{"formula": "WRh2", "space_group": "Pnma", "property": "optical response and colour of a metal", "method": {"name": "r²SCAN", "program": "dft", "known_error": "In our tests on 21 metals, its reflectance near 633 nm missed the measured one by 4 percentage points in the median, but by 19 to 28 in copper, TiN and AuAl₂, and in an earlier test by 38 in VN."}, "notes": ["The spectrum is that of independent particles, without local fields or spin–orbit coupling. The free electrons' damping isn't calculated, but taken as 0.1 eV. The transitions between bands are smeared by 0.1 eV, and their lifetimes, which would smooth peaks and dips, are left out.", "A reflectance is a flat surface's at normal incidence, and the colour is that of its mirror reflection in daylight. They and ε are means over polarisations. The film is free-standing and has that mean ε, and the sunlight is AM1.5G. The sphere is far smaller than the wavelength, and a value for a range is a mean over photon energy.", "The lowest plasmon is taken as the first energy at which ε₁ rises through zero with an ε₂ under 2, or under 5 if that zero is sharp. The strongest peak of energy loss can lie far higher. Over 8 eV ε₁ often grazes zero, so the plasmon can be many eV wide, and another zero could have counted. Its energy hasn't been tested against measurement."], "values": {"unscreened_plasma_energy_of_free_electrons_eV": 3.62, "least_unscreened_plasma_energy_over_polarisations_eV": 3.32, "polarisation_of_plasmon_and_onset": "along a", "lowest_plasmon_eV": 10.55, "interband_onset_eV": null, "reflectance_percent": {"450 nm": 63, "550 nm": 62, "633 nm": 62, "650 nm": 62}, "permittivity_at_633_nm": {"ε1": 9.6, "ε2": 40}, "interband_ε2": {"0.5 eV": 98, "0.75 eV": 70, "1 eV": 52, "1.25 eV": 43, "1.5 eV": 41, "2 eV": 39, "3 eV": 32, "5 eV": 12}, "colour_CIELAB": {"L*": 83, "a*": 0, "b*": 0, "C*": 1}, "sunlight_absorbed_by_an_opaque_piece_percent": 36, "daylight_through_a_10_nm_film_percent": 10, "width_of_hyperbolic_range_eV": 0.0, "absorption_of_a_small_sphere_in_water_um2_per_um3": {"400 to 700 nm": 7.0, "700 to 1350 nm": 2.8}, "mean_interband_ε2_from_800_to_2500_nm": 57}, "structure": {"cell": {"a": 4.774, "b": 4.344, "c": 8.262}, "sites": [["W", "4c", 0.1704, 0.25, 0.1545], ["Rh", "4c", 0.1571, 0.25, 0.8285], ["Rh", "4c", 0.1665, 0.25, 0.4917]], "relaxed_in": "r²SCAN", "starting_structure": "a calculated one from the Alexandria database"}, "ground_state": {"method": "r²SCAN", "program": "dft", "energy_above_hull_meV_per_atom": 0, "magnetic_order": "none"}, "notes_on_the_results": {"notes": ["The free electrons' plasma energy is 3.62 eV (4.1 along a, 3.3 along b and 3.3 along c). The plasmon is given for light polarised along a, where the crystal conducts best. That polarisation's ε₁ first rises through zero at 0.37 eV, but with an ε₂ of 190 that is too damped to count as a plasmon. The lowest zero that is sharp, or has little loss, is the plasmon at 10.55 eV.", "For light polarised along a, the ε₂ of the transitions between bands is already over 1 at 0.3 eV, the lowest energy that is looked at, so no onset is given. A clear window, in which it stays under 1 just above the plasmon, is looked for only where the plasmon lies under 5 eV.", "At 633 nm, depending on the polarisation, it reflects 61% along a, 63% along b and 61% along c, a contrast of 3 points by the unrounded values.", "The absorption of a small sphere of it in water has no strong, clear peak between 0.5 and 5 eV, but rises to 34 μm² per μm³ by 5 eV. The sphere's plasmon needs ε₁ near −3.5 and a small ε₂.", "From 0.45 eV to 1.30 eV, ε₁ is negative for one polarisation and positive for another, and that is the widest of several such stretches. But to count as hyperbolic it has to be larger in size than ε₂ in both, and no such range is 0.05 eV wide. Within that stretch it comes nearest at 0.76 eV, where ε is −33 + 92i along a, 26 + 66i along b and 18 + 58i along c."]}, "run_times": {"this_property": ["r²SCAN single point with independent-particle optics (12 atoms, 336 k-points, 168-point k-mesh for the optics, 211 bands, k·p interpolation between the k-points): 3.9 min on 4 vCPUs (AMD EPYC)."]}}